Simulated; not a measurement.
{"formula": "C11H9Cl2NO6", "space_group": "P-1", "property": "effective masses", "method": {"name": "r²SCAN+rVV10 without spin–orbit coupling or phonons, as the bare bands' conductivity masses, averaged over each edge's carriers at 300 K", "program": "The DFT code and BoltzTraP2 26.3.1"}, "notes": ["A carrier's mass is the harmonic mean over directions.", "The distance to the next band is the least at one k-point, among the states within 0.1 eV of the edge.", "A density-of-states mass gives the effective density of states at 300 K, and can lie under the conductivity mass where a band isn't parabolic.", "Values are capped at 50 mₑ. A heavier mass is only rough, and the interpolation's noise can make it far too light.", "Coordinates of k are in the reciprocal axes of the conventional cell."], "caution": "Some of these results are doubtful; see the notes after them.", "structure": {"cell": {"a": 7.342, "b": 9.613, "c": 9.844, "alpha": 87.93, "beta": 67.39, "gamma": 66.86}, "sites": [["C", "2i", 0.2257, 0.1883, 0.1043], ["C", "2i", 0.2275, 0.2895, 0.9994], ["C", "2i", 0.2294, 0.0473, 0.0688], ["C", "2i", 0.2363, 0.0103, 0.9322], ["C", "2i", 0.2357, 0.1146, 0.8317], ["C", "2i", 0.2382, 0.5582, 0.6268], ["C", "2i", 0.2431, 0.7171, 0.608], ["C", "2i", 0.2514, 0.476, 0.5059], ["C", "2i", 0.2591, 0.7728, 0.4677], ["C", "2i", 0.264, 0.5336, 0.3716], ["C", "2i", 0.264, 0.6892, 0.3566], ["H", "2i", 0.2276, 0.4005, 0.0154], ["H", "2i", 0.2282, 0.9685, 0.1504], ["H", "2i", 0.2319, 0.3292, 0.7955], ["H", "2i", 0.2377, 0.3144, 0.2489], ["H", "2i", 0.2401, 0.0933, 0.7234], ["H", "2i", 0.2421, 0.9013, 0.9019], ["H", "2i", 0.2438, 0.6305, 0.9048], ["H", "2i", 0.2695, 0.6704, 0.1594], ["H", "2i", 0.4632, 0.5873, 0.9099], ["O", "2i", 0.2196, 0.2184, 0.2368], ["O", "2i", 0.2252, 0.5124, 0.7489], ["O", "2i", 0.2326, 0.788, 0.7132], ["O", "2i", 0.27, 0.7412, 0.2302], ["O", "2i", 0.2758, 0.4665, 0.2591], ["O", "2i", 0.3115, 0.6177, 0.975], ["N", "2i", 0.2315, 0.2489, 0.8687], ["Cl", "2i", 0.249, 0.2972, 0.5238], ["Cl", "2i", 0.2672, 0.9485, 0.4435]], "relaxed_in": "r²SCAN+rVV10", "starting_structure": "a measured one from the Crystallography Open Database"}, "values": {"electron_mass_mₑ": 32, "electron_masses_by_direction_mₑ": {"at 15° from [1−11]": 23, "at 22° from the normal to the bc plane": 29, "at 10° from [110]": "over 50"}, "electron_density_of_states_mass_mₑ": 15, "effective_density_of_conduction_states_at_300_K_per_cm3": 1.4e+21, "conduction_bottom_at": "near k = (0.17, −0.33, 0.33)", "distance_to_the_next_conduction_band_eV": 0.2, "hole_mass_mₑ": 9.2, "hole_masses_by_direction_mₑ": {"at 14° from [110]": 5.3, "at 3° from [1−10]": 7.6, "normal to the ab plane": "over 50"}, "hole_density_of_states_mass_mₑ": 8.3, "effective_density_of_valence_states_at_300_K_per_cm3": 6e+20, "valence_top_at": "zone-boundary point k = (0.5, 0, 0)", "distance_to_the_next_valence_band_eV": 0.04}, "ground_state": {"method": "r²SCAN+rVV10", "program": "dft", "energy_above_hull_meV_per_atom": 262, "magnetic_order": "none"}, "notes_on_the_results": {"notes": ["Electrons, whose edge lies at a point near k = (0.17, −0.33, 0.33): 23.2 mₑ at 15° from [1−11], 29.3 at 22° from the normal to the bc plane and 64 at 10° from [110], with a harmonic mean of 32.3. Their density-of-states mass, with all bands and valleys, is 14.6 mₑ. At the edge's own wavevector, the next band lies 0.26 eV higher. Among the states within 0.1 eV of the edge, that vertical distance falls to about 0.20 eV.", "Holes, whose edge lies at the zone-boundary point k = (0.5, 0, 0): 5.35 mₑ at 14° from [110], 7.56 at 3° from [1−10] and 140 normal to the ab plane, with a harmonic mean of 9.18. Their density-of-states mass, with all bands and valleys, is 8.28 mₑ. At the edge's own wavevector, the next band lies 0.13 eV lower. Among the states within 0.1 eV of the edge, that vertical distance falls to about 0.04 eV.", "HSE06 puts the conduction bottom at zone-boundary point k = (0, 0.5, 0), so the electrons' masses may differ from these.", "The remaining notes are on the crystal's structure and ground state.", "In our tests on crystals of molecules, so narrow a gap in r²SCAN+rVV10 was typically 25 to 40% narrower than HSE06's, which may itself be too narrow."], "on_the_method": {"known_error": "We have no test on crystals of molecules or on bands as narrow as its electrons' and holes', whose masses depend strongly on the functional, and whose real carriers often hop as small polarons."}}, "run_times": {"this_property": ["r²SCAN+rVV10 single point with band energies, 5 runs (58 atoms, 18 k-points): from 12 s (bands at 1 k-point) to 90 s (bands at 320 k-points) on 16 vCPUs (Intel Xeon), summing to 4.4 min.", "BoltzTraP2, band interpolation and Boltzmann transport (58 atoms, 4 bands, 211 irreducible k-points): 3 s on 4 vCPUs (AMD EPYC).", "Together these used 71 vCPU-minutes."]}}